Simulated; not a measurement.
{"formula": "Ca2HoSbO6", "space_group": "R3", "property": "relaxed structure and formation energy", "method": {"name": "r²SCAN", "program": "our DFT code", "known_error": "On compounds of trivalent lanthanides with 4f in the core in our tests, it missed measured volumes by 1.5% and five formation enthalpies by 0.1 eV per atom on average. Its competing phases and elements may have used any of our builds. Put on one zero, their energies agreed within 0.13 meV per atom in nine of ten, but about one magnetic run in fifty ended in another state."}, "notes": ["A learned potential took the relaxation's first steps, and DFT finished it. No distortion of lower symmetry was looked for, except any that an order of spins or orbitals brings, so the crystal may be unstable against one.", "The values with spin–orbit coupling rest on a further run, with no atom moved. All the others leave it out.", "The hull is built from a list of measured and predicted phases of these elements, in the same method. Most of those were relaxed by a learned potential and then loosely by DFT, which in a few left the potential's cell as it was.", "A label such as Ca1 counts that element's sites, in the structure's order.", "Ho is calculated as trivalent, with its 4f electrons held in the core, so their moment and levels are left out. Its PAW file is pslibrary's, regenerated with an added f projector that was set by agreement with VASP.", "Holding 4f in the core leaves false steps in formation energy from one lanthanide to the next. In our tests against measurement, and relative to La₂O₃, the sesquioxides in plain r²SCAN are bound too weakly by 0.4 eV for each Pr, 0.25 for Nd and 0.1 for Sm, and too strongly by up to 0.1 for Tb to Er and 0.2 for Tm. Gd's and Lu's, with 4f in the valence, are 0.15 and 0.2 too weak on that scale. The steps are smaller in alloys. The energy above the hull mostly cancels these steps. A frozen 4f shell overstates the lanthanides' contraction. In our r²SCAN tests against measured cells, insulators' volumes were typically 2% too large with Pr or Nd and 1 to 2% too small with Dy to Tm, against 0.5% too large with Y, La or Lu.", "The gap in r²SCAN is usually too narrow, but the 4f levels that are left out, above all Pr's and Tb's, can really lie inside a wide gap, and make the real one narrower still.", "Its values with spin–orbit coupling are our DFT code's without it, plus the changes that VASP finds in r²SCAN, since our DFT code can't add it with our PAW files that hold 4f electrons in the core."], "structure": {"cell": {"a": 5.677, "c": 14.355}, "sites": [["Ca", "3a", 0, 0, 0], ["Ca", "3a", 0, 0, 0.4981], ["Ho", "3a", 0, 0, 0.2259], ["Sb", "3a", 0, 0, 0.7206], ["O", "9b", 0.0077, 0.4062, 0.459], ["O", "9b", 0.0825, 0.7137, 0.3003]], "relaxed_in": "r²SCAN", "before_relaxation": {"source": "a calculated one from the Alexandria database", "space_group": "R3", "cell": {"a": 5.724, "c": 14.556}, "sites": [["Ca", "3a", 0, 0, 0], ["Ca", "3a", 0, 0, 0.4977], ["Ho", "3a", 0, 0, 0.2248], ["Sb", "3a", 0, 0, 0.719], ["O", "9b", 0.0059, 0.4039, 0.4571], ["O", "9b", 0.081, 0.7125, 0.2982]]}}, "values": {"formation_energy_eV_per_atom": -2.944, "energy_above_hull_meV_per_atom": 0, "band_gap_eV": 4.54, "gap_is_direct": false, "least_direct_gap_eV": 4.81, "density_g_per_cm3": 5.75, "volume_Å3_per_atom": 13.36, "magnetic_order_without_4f_moments": "none", "formation_energy_with_spin_orbit_eV_per_atom": -2.937, "band_gap_with_spin_orbit_eV": 4.54, "least_direct_gap_with_spin_orbit_eV": 4.81, "dimensions_of_bonding": 3, "is_polar": true, "nearest_neighbours_Å": {"Sb–O": 1.98, "Ho–O": 2.18, "Ca–O": 2.32}, "neighbours": {"Ca1": "6 O (3 at 2.32 and 3 at 2.52 Å)", "Ca2": "6 O (3 at 2.35 and 3 at 2.50 Å)", "Ho": "6 O (3 at 2.18 and 3 at 2.28 Å) [HoO₆ octahedron, angles 84 to 98°]", "Sb": "6 O (3 at 1.98 and 3 at 2.01 Å) [SbO₆ octahedron, angles 85 to 95°]", "O1": "1 Sb at 1.98 Å, 1 Ho at 2.28 Å and 2 Ca at 2.35 and 2.52 Å", "O2": "1 Sb at 2.01 Å, 1 Ho at 2.18 Å and 2 Ca at 2.32 and 2.50 Å"}, "shortest_distances_of_other_pairs_Å": {"Ca–Sb": 3.19, "Ca–Ho": 3.24}, "lowest_mixture_of_other_formulas": [{"formula": "Ca2Sb2O7", "space_group": "Imma", "share_of_atoms": 0.367, "formation_energy_eV_per_atom": -2.36, "structure_is_from": "the Materials Project"}, {"formula": "Ho3SbO7", "space_group": "Cmcm", "share_of_atoms": 0.367, "formation_energy_eV_per_atom": -3.291, "structure_is_by_analogy": true}, {"formula": "CaO", "space_group": "Fm-3m", "share_of_atoms": 0.267, "formation_energy_eV_per_atom": -3.219, "structure_is_from": "the Materials Project"}], "energy_above_that_mixture_meV_per_atom": -14}, "notes_on_the_results": {"notes": ["Through its 6 O, Ca1 shares a face with 1 Ho, edges with 3 Sb, and corners with 6 Ca (Ca–O–Ca 112 to 115°) and 3 Ho. Through its 6 O, Ca2 shares a face with 1 Sb, edges with 3 Ho, and corners with 6 Ca (Ca–O–Ca 112 to 115°) and 3 Sb. Through its 6 O, Ho shares a face with 1 Ca, edges with 3 Ca, and corners with 3 Ca and 6 Sb. Through its 6 O, Sb shares a face with 1 Ca, edges with 3 Ca, and corners with 3 Ca and 6 Ho.", "The formation energy is relative to fcc Ca, hcp Ho (taken without spin, though weak 5d moments would lower that metal by about 20 meV per atom in r²SCAN with 4f frozen), rhombohedral Sb and O₂ molecules.", "Another structure of this formula, one built by analogy with a form of Ca₂LaSbO₆, in space group Pc, lies 3 meV per atom below the crystal, which counts as a tie, and its volume is about 3% smaller.", "No moments survive from a start with parallel spins.", "The band gap is indirect, from the zone-boundary point k = (0.5, 0, 0.5) to Γ. The least direct gap lies at Γ. Here k is in the reciprocal axes of the conventional cell.", "In VASP's r²SCAN, the gap with spin–orbit coupling is 4.54 eV, against 4.54 eV without it."]}, "run_times": {"relaxation_and_ground_state": ["The learned potential PET-OMat, first guess at the structure, which DFT may not use (10 atoms): 7 s on 4 vCPUs (AMD EPYC).", "Our DFT code, r²SCAN single point, 2 runs (10 atoms): 13 s (4×4×4 k-mesh, spin-polarised) and 22 s (7×7×7 k-mesh) on 4 vCPUs (Intel Xeon).", "Our DFT code, r²SCAN relaxation (10 atoms, 4×4×4 k-mesh, 5 steps): 17 s on 4 vCPUs (Intel Xeon).", "Our DFT code, r²SCAN single point with band energies, 2 runs (10 atoms, 4×4×4 k-mesh): 14 s (bands at 31 k-points) and 20 s (bands at 89 k-points) on 4 vCPUs (Intel Xeon)."]}}